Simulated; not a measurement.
{"formula": "Cu2HgGe0.6Sn0.4S4", "space_group": "I-42m", "property": "random alloy", "of": {"alloy": "Cu2HgGe1-xSnxS4", "x": 0.4}, "method": {"name": "r²SCAN on a special quasirandom cell of 120 atoms, at 0 K and without the entropy of mixing; the gap is HSE06's without spin–orbit coupling, self-consistent on one k-point, plus what a dense mesh adds in the end members, and with degenerate band edges averaged", "program": "The DFT code, and icet 4.0 for the arrangement", "known_error": "In our tests on 80 compounds of Cu or Ag, HSE06 missed the measured gap by 0.35 eV on average, and was usually too narrow; in 15 alloys, mostly of tetrahedral semiconductors, its bowing was 0.2 eV off on average."}, "notes": ["In our tests two codes' mixing energies differed by up to 1.3 meV per atom, which here would be 0.04 eV in the interaction parameter.", "The cell has only 15 shared sites, so it is a rough stand-in for a random alloy.", "The distances are means over each shared site's 4 nearest atoms."], "caution": "Some of these results are doubtful; see the notes after them.", "structure": {"cell": {"a": 5.537, "c": 10.675}, "sites": [["Cu", "4d", 0, 0.5, 0.25], ["Hg", "2a", 0, 0, 0], [{"Ge": 0.6, "Sn": 0.4}, "2b", 0, 0, 0.5], ["S", "8i", 0.2311, 0.2311, 0.3626]], "relaxed_in": "r²SCAN", "starting_structure": "one between the relaxed Cu2HgGeS4 and Cu2HgSnS4, both begun in the structure of Cu2HgGeS4, which is a measured one from the Crystallography Open Database"}, "values": {"band_gap_eV": 0.92, "band_gap_with_spin_orbit_eV": null, "gap_type": "direct", "valence_top_at": "Γ", "conduction_bottom_at": "Γ", "bowing_at_this_x_eV": 0.05, "end_members_gaps_in_this_structure_eV": {"Cu2HgGeS4": 1.09, "Cu2HgSnS4": 0.69}, "mixing_energy_meV_per_atom": 2.7, "interaction_parameter_eV_per_shared_site": 0.092, "formation_energy_eV_per_atom": -0.378, "density_g_per_cm3": 5.55, "volume_Å3_per_atom": 20.46, "volume_above_vegards_law_percent": 0.0, "mean_nearest_neighbour_distances_Å": {"Ge–S": 2.26, "Sn–S": 2.43}}, "ground_state": {"method": "r²SCAN", "program": "dft", "energy_above_hull_meV_per_atom": 9}, "notes_on_the_results": {"notes": ["The gap with spin–orbit coupling has no value, since the coupling may have inverted r²SCAN's bands, whose gap is 0.16 eV without it. Taken as it stands, the coupling's change of −0.02 eV would give 0.90 eV.", "Among measured and predicted phases the hull is of Cu3GeS4 (I-42m), HgS (P3_221), SnS2 (P-3m1), Cu3SnS4 (I-42m) and Hg, and lies 6 meV per atom below the end members in this structure, from which the mixing energy is taken.", "The structure is the supercell's average, in Cu2HgGeS4's symmetry, and the atoms lie up to 0.14 Å from its sites. A learned potential took the relaxation's first steps, and DFT finished it.", "The formation energy is relative to fcc Cu, solid Hg, diamond Ge, grey Sn and orthorhombic S₈."]}, "run_times": {"this_property": ["r²SCAN single point, 6 runs (8 atoms): from 6 s (75 k-points, spin-polarised, light settings) to 15 s (245 k-points) on 4 vCPUs, summing to 62 s.", "r²SCAN relaxation (8 atoms, 147 k-points, 4 steps): 7 s on 4 vCPUs (AMD EPYC 9R45).", "r²SCAN single point with band energies, 3 runs (8 atoms, 147 k-points): from 5 s (bands at 3 k-points) to 17 s (bands at 90 k-points) on 4 vCPUs (AMD EPYC), summing to 31 s.", "r²SCAN+SOC single point with band energies (8 atoms, 75 k-points, bands at 8 k-points): 19 s on 4 vCPUs (AMD EPYC).", "r²SCAN+SOC single point with band energies (8 atoms, 75 k-points, with a search for the band edges over many further k-points): 12 s on 16 vCPUs (AMD EPYC).", "The learned potential PET-MAD, first guess at the structure, which DFT may not use (8 atoms): 13 s on 4 vCPUs (AMD EPYC).", "r²SCAN single point, 7 runs (8 atoms): from 9 s (200 k-points, light settings) to 18 s (120 k-points) on 4 vCPUs (AMD EPYC), summing to 97 s.", "r²SCAN relaxation (8 atoms, 245 k-points, 4 steps): 17 s on 4 vCPUs (AMD EPYC).", "r²SCAN relaxation (120 atoms, 2×2×2 k-mesh, 4 steps): 2.7 min on 16 vCPUs (AMD EPYC).", "r²SCAN single point with band energies, 5 runs (8 atoms): from 7 s (15 k-points, bands at 3 k-points) to 16 s (245 k-points, bands at 115 k-points) on 4 vCPUs (AMD EPYC), summing to 53 s.", "r²SCAN single point with band energies, 2 runs: 18 s (8 atoms, 245 k-points, bands at 394 k-points) and 27 s (120 atoms, 1 k-point, bands at 1 k-point) on 16 vCPUs (AMD EPYC).", "The learned potential PET-MAD, relaxations of the shaken end members, with the choice of their supercell (120 atoms): 44 s on 4 vCPUs (Intel Xeon).", "HSE06 single point with band energies, 4 runs (8 atoms, bands at 3 k-points): from 17 s (15 k-points) to 19 s (5×5×5 k-mesh) on 16 vCPUs (AMD EPYC), summing to 73 s.", "icet and the learned potential PET-MAD, search for a special quasirandom structure, and its relaxation to start DFT from (120 atoms): 31 s on 4 vCPUs (Intel Xeon).", "r²SCAN+SOC single point with band energies, 2 runs (8 atoms, 15 k-points, bands at 3 k-points): 19 to 21 s each on 4 vCPUs (AMD EPYC).", "r²SCAN+SOC single point with band energies (120 atoms, 1 k-point, bands at 1 k-point): 2.1 min on 16 vCPUs (AMD EPYC).", "HSE06 single point with unfolded bands (120 atoms, 1 k-point, bands at 1 k-point): 26 min on 32 vCPUs (AMD EPYC).", "Together these used 16 vCPU-hours.", "Of these, the runs added for a random alloy's supercell (methods run: r²SCAN, a learned potential, HSE06, r²SCAN+SOC) used 16 vCPU-hours.", "A calculation may also rest on runs that weren't added for it.", "Its runs, timed or not, include those on its pure end members."]}}